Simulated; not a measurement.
{"formula": "Mg3TeSe2", "space_group": "Cc", "property": "point defect", "of": {"defect": "Sm on Mg's site", "site": ["Mg", "4a", 0.0262, 0.239, 0.5018]}, "method": {"name": "r²SCAN+rVV10 supercell at one k-point, searched from several starting structures in PBEsol, corrected for its size, and set against HSE06's band edges, with the 4f electrons of Sm held in the core, as many as Sm³⁺ has", "program": "VASP 6.6.1, with our DFT code for the band edges and the permittivity, and pydefect 0.10.1 for the correction", "known_error": "This sort of defect wasn't checked systematically, but donors' levels deeper than 0.1 eV were 0.4 eV from measured ones on average, and anion vacancies' 0.6 eV; any level at which the 4f shell of Sm gains or loses an electron is missing, and so is any charge that needs one; formation energies were 0.5 eV off for Schottky and Frenkel pairs, nearly all in halides, and a like calculation of neutral oxygen vacancies was 0.8 eV off."}, "notes": ["Charges from +1 to −3 were calculated, in a supercell of 48 atoms whose images lie 11.4 Å apart. There, at one mean-value k-point, away from Γ, VASP relaxed 18 defect structures with PBEsol, and then, with r²SCAN+rVV10, the best at each charge that the defect held. A relaxation stops, often at its first step in the second functional, once it is predicted to gain under 4 meV more in the first or 8 meV in the second, and that gain is counted. One that runs out of steps may have up to 50 meV left. The size correction (after Kumagai and Oba) uses a static permittivity of 6.9 to 7.0 by axis. Of three sites it is on the one that is lowest at a charge of +1, by 0.07 and 0.13 eV in PBEsol. Its other charges were started only there, and on another site its levels may differ.", "The 4f electrons of Sm are held in the core, so any band edge, level or trapping that they would bring is left out.", "The remaining notes are on the crystal's structure and ground state.", "The gap in r²SCAN+rVV10 is typically 20 to 30% too narrow, by our tests.", "With spin–orbit coupling a gap in r²SCAN+rVV10 is usually too narrow, so it needn't be nearer the real one than the gap without."], "caution": "Some of these results are doubtful; see the notes after them.", "values": {"host_band_gap_eV": 3.24, "stable_charges": [1, 0], "further_charges_may_be_stable": true, "transition_levels": [{"charges": "+1/0", "above_valence_band_eV": 2.66, "below_conduction_band_eV": 0.59, "kind": "electron localised at the defect"}], "formation_energy_with_fermi_level_at_valence_band_top_eV": {"+1": -1.0, "0": 1.65, "-1": 5.53}, "formation_energy_with_fermi_level_in_mid_gap_eV": 0.62, "growth_for_these_energies": {"favours_the_defect": "most", "chemical_potentials_from_elements_at_0_K_eV": {"Sm": -1.33, "Mg": 0.0}, "in_equilibrium_with": ["the phases into which the crystal would decompose, in its place", "solid MgSe from the Materials Project", "solid MgTe from the Materials Project", "solid Sm₂TeSe from Alexandria"]}, "unpaired_electrons_outside_4f_shells": {"+1": 0, "0": 1}, "capture_of_a_carrier": {"charge_before": 0, "captures": "hole", "zero_phonon_line_eV": 2.66, "relaxation_energy_eV": 0.35, "mean_phonon_energy_meV": 26, "huang_rhys_factor": 13.3, "classical_barrier_to_nonradiative_capture_eV": 3.85, "emission_peak_if_radiative_eV": 2.31, "emission_width_at_300_K_eV": 0.33}}, "structure": {"cell": {"a": 7.461, "b": 12.939, "c": 7.452, "beta": 109.3}, "sites": [["Mg", "4a", 0, 0.0824, 0], ["Mg", "4a", 0.0262, 0.239, 0.5018], ["Mg", "4a", 0.031, 0.4057, 0.0222], ["Te", "4a", 0.3934, 0.086, 0.1308], ["Se", "4a", 0.3928, 0.2544, 0.6339], ["Se", "4a", 0.3947, 0.4175, 0.1332]], "relaxed_in": "r²SCAN+rVV10", "starting_structure": "a calculated one from the Alexandria database"}, "ground_state": {"method": "r²SCAN+rVV10", "program": "our DFT code", "energy_above_hull_meV_per_atom": 27, "magnetic_order": "none"}, "notes_on_the_results": {"notes": ["Aligned by the mean electrostatic potential, HSE06's valence-band top lies 0.30 eV below r²SCAN+rVV10's, and its conduction-band bottom 0.01 eV above r²SCAN+rVV10's, whose gap is 2.93 eV with the supercell's settings. These values leave out spin–orbit coupling, which narrows the ground state's gap by 0.13 eV. Unless it is said below, a deep level stays put while those edges move, so its depth changes by that edge's shift.", "At the level (+1/0) the electron is localised on a single Sm (one with 3 Se and 1 Te neighbours). Its energy is taken from the orbital that it fills, in the distorted cell with that orbital empty, since r²SCAN would spread it out, and moves with the conduction-band bottom from r²SCAN to HSE06. It isn't known whether the defect can turn negative, since no starting structure put a second electron into the first one's distortion.", "At a charge of +1, it has 3 Se at 2.80 Å and 1 Te at 3.02 Å, where Mg had 3 Se at 2.59 Å and 1 Te at 2.77 Å. At a charge of 0 the defect has the localised electron. 80% of its orbital is on one Sm. The Sm's 3 bonds to Se, of 2.80 Å, lengthen by between 0.01 and 0.08 Å, and its bond to Te, of 3.02 Å, lengthens by 0.06 Å. The Sm moves 0.23 Å relative to those neighbours.", "At a charge of −1 it or the atoms near it can rearrange, but the best such structure that was found misses being stable by 0.63 eV where it comes nearest: it has 3 Se at 2.81 to 3.03 Å and 1 Te at 3.05 Å, where Mg had 3 Se at 2.59 Å and 1 Te at 2.77 Å, and lies 0.4 Å off the site.", "The competing phases have Sm only as trivalent, so a real phase with another valence could raise the defect's least cost. These energies put the crystal 27 meV per atom above its competing phases of other formulas, which is within the functional's error, so it is taken as level with them, which narrows the chemical potentials' range or fixes them.", "At a charge of 0 the defect can capture a hole from the valence-band top, which frees 2.66 eV. The atoms then move, by 5.0 amu^½ Å in mass-weighted distance, and give 0.35 eV to phonons, so the emission peaks at 2.31 eV. Of that relaxation, 0.13 eV is the correction for the cell's size, mostly for the ions' polarisation beyond it. The motion and its forces are only those within the cell. By the forces that set off that motion, the phonons' mean energy is 26 meV, and so the Huang–Rhys factor is 13. That makes the band 0.22 eV wide at half its height in the cold, and 0.33 eV at 300 K. The two states' parabolas cross 3.9 eV up, which is the classical barrier to capture without light. Any error in HSE06's gap passes into these energies. Stiff modes rule the phonons' mean energy, so the Huang–Rhys factor is a lower bound. This isn't the light of a transition within Sm's own d or f shells, which wasn't calculated. The hole is taken from its band's edge, though by this method it first traps itself in this crystal, by 0.22 eV, which would lower the zero-phonon line by as much. In our tests in GaN, this method's emission peaks were 0.15 to 0.9 eV too low.", "With the Fermi level at the valence-band top, the formation energy is 9.44 eV at a charge of −2 and 13.64 eV at −3. By these runs those charges are never stable, and in a larger cell the defect may not keep them.", "With the Fermi level less than 1.00 eV above the valence-band top its energy is below zero, so it would form until it had pushed the Fermi level back.", "Only the nearest neighbours are listed, so longer bonds may be left out. HSE06 often makes so wide a gap too narrow, by a few tenths of an eV or, in the widest, by over 2 eV, so levels may lie further from one edge or both than is given, and one just inside the true gap may be missed. The edges' error also passes into the formation energies of charged states, and of those with a shallow or localised carrier."]}, "run_times": {"this_property": ["Our DFT code, r²SCAN single point, 2 runs (12 atoms): 14 s (3×3×3 k-mesh) and 37 s (5×5×5 k-mesh) on 4 vCPUs (AMD EPYC).", "Our DFT code, r²SCAN single point with band energies (12 atoms, 3×3×3 k-mesh, bands at 77 k-points): 17 s on 16 vCPUs (AMD EPYC).", "Our DFT code, r²SCAN single point with band energies, 2 runs (12 atoms): 19 s (3×3×3 k-mesh, bands at 10 k-points) and 27 s (4×4×4 k-mesh, bands at 4 k-points) on 4 vCPUs (AMD EPYC).", "Our DFT code, HSE06 single point with band energies (12 atoms, 3×3×3 k-mesh, bands at 2 k-points): 2.1 min on 16 vCPUs (AMD EPYC).", "Our DFT code, r²SCAN DFPT Γ-point phonons, permittivity and Born charges with their ground state (12 atoms, 3×3×3 k-mesh, further k-points of its own for the field's response): 74 s on 16 vCPUs (AMD EPYC).", "pydefect, finite-size charge corrections, 27 runs: 2 to 4 s each on 4 vCPUs (AMD EPYC), summing to 79 s.", "Its runs, timed or not, include those on the perfect crystal, and any on an element, but not those behind its hull of competing phases."]}}